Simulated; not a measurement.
{"formula": "Ba3TiS5", "space_group": "I4/mcm", "property": "dielectric response", "method": {"name": "r²SCAN perturbation theory for the field, and r²SCAN+rVV10 finite displacements for the vibrations, at 0 K", "program": "dft"}, "notes": ["The indices and the reflectance, at normal incidence, hold well below the gap and above the vibrations, and the polarisability is by Clausius and Mossotti's relation. A single permittivity is a mean over directions, and the single index and the reflectance follow from the mean electronic permittivity. The principal indices are listed lowest first, and the birefringence is their spread.", "Tensors have x along a and y in the plane of a and b, and a Born tensor is that of the atom at its site's listed position, with a row for each direction of the field. An element's sites are numbered in the structure's order.", "The listed frequencies are harmonic, at Γ and transverse, with each degenerate set given once. Stability away from Γ wasn't calculated.", "The remaining notes are on the crystal's structure and ground state.", "The gap in r²SCAN+rVV10 is typically 20 to 30% too narrow, by our tests."], "structure": {"cell": {"a": 8.421, "c": 13.869}, "sites": [["Ba", "4a", 0, 0, 0.25], ["Ba", "8h", 0.1612, 0.6612, 0], ["Ti", "4b", 0, 0.5, 0.25], ["S", "4c", 0, 0, 0], ["S", "16l", 0.1492, 0.6492, 0.3478]], "relaxed_in": "r²SCAN+rVV10", "starting_structure": "a measured one from the Crystallography Open Database"}, "values": {"static_permittivity": 16.5, "electronic_permittivity": 5.51, "ionic_permittivity": 11.0, "refractive_index": 2.35, "principal_refractive_indices": [2.326, 2.326, 2.391], "birefringence": 0.065, "reflectance_below_the_gap": 0.162, "electronic_polarisability_Å3_per_formula_unit": 35.3, "static_permittivity_tensor": [[13.3, 0, 0], [0, 13.3, 0], [0, 0, 22.7]], "electronic_permittivity_tensor": [[5.41, 0, 0], [0, 5.41, 0], [0, 0, 5.72]], "born_charges_e": [{"site": "Ba1", "mean": 2.71, "tensor": [[2.8, 0, 0], [0, 2.8, 0], [0, 0, 2.54]]}, {"site": "Ba2", "mean": 2.78, "tensor": [[2.73, 0.15, 0], [0.15, 2.73, 0], [0, 0, 2.88]]}, {"site": "Ti", "mean": 2.87, "tensor": [[2.52, 0, 0], [0, 2.52, 0], [0, 0, 3.55]]}, {"site": "S1", "mean": -2.84, "tensor": [[-2.85, 0.45, 0], [-0.45, -2.85, 0], [0, 0, -2.82]]}, {"site": "S2", "mean": -2.07, "tensor": [[-1.98, -0.58, -0.64], [-0.58, -1.98, -0.64], [-0.79, -0.79, -2.26]]}], "infrared_active_frequencies_cm-1": [53, 70, 81, 102, 113, 119, 136, 179, 191, 207, 221, 462, 467], "permittivity_that_each_adds": [3.16, 0.84, 0.04, 0.26, 1.15, 2.86, 1.11, 0.08, 0.88, 0.0, 0.01, 0.33, 0.25], "other_optical_frequencies_cm-1": [50, 59, 67, 74, 88, 97, 99, 102, 104, 104, 114, 116, 138, 148, 163, 164, 185, 190, 203, 222, 413, 415, 462, 471], "highest_polar_longitudinal_frequency_cm-1": 500}, "ground_state": {"method": "r²SCAN+rVV10", "program": "dft", "energy_above_hull_meV_per_atom": 0, "magnetic_order": "none"}, "notes_on_the_results": {"notes": ["Of the 11.0 that the ions add to the mean permittivity, 3.16 comes from the vibration at 53 cm⁻¹ (kinetic energy 79% Ba and 19% S), 2.86 from that at 119 cm⁻¹ (51% S and 43% Ba) and 1.15 from that at 113 cm⁻¹ (83% S and 15% Ba). The polar vibrations' mean frequency, weighted by what each adds and taken over inverse squares, is 80 cm⁻¹.", "The lowest optical vibration's kinetic energy is 99% Ba, and the highest one's 51% Ti and 49% S.", "The structure's symmetry forbids piezoelectricity."], "on_the_method": {"known_error": "In our tests against measurements, in r²SCAN, electronic permittivities over 5, in transition metals' compounds, were typically 16% too high (12 crystals), and static ones under 20 in those compounds were 13% off (10, mostly measured at room temperature)."}}, "run_times": {"this_property": ["r²SCAN+rVV10 finite-difference Γ-point phonons with their ground state (18 atoms, 32 k-points): 3.1 min on 16 vCPUs (Intel Xeon).", "r²SCAN DFPT permittivity and Born charges with their ground state (18 atoms, 32 k-points, 32-point k-mesh for the density and further k-points of its own for the field's response): 24 s on 16 vCPUs (AMD EPYC).", "Together these used 55 vCPU-minutes."]}}